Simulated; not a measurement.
{"formula": "Ti5Sn2As2", "space_group": "Cmce", "property": "relaxed structure and formation energy", "method": {"name": "r²SCAN", "program": "dft", "known_error": "On compounds other than oxides and halides in our tests, it missed measured formation enthalpies by 0.06 eV per atom and volumes by 1.6% on average. Its competing phases and elements may have used any of our builds. Put on one zero, their energies agreed within 0.13 meV per atom in nine of ten, but about one magnetic run in fifty ended in another state."}, "notes": ["A learned potential took the relaxation's first steps, and DFT finished it. No distortion of lower symmetry was looked for, except any that an order of spins or orbitals brings, so the crystal may be unstable against one.", "The values with spin–orbit coupling rest on a further run, with no atom moved. All the others leave it out.", "The hull is built from a list of measured and predicted phases of these elements, in the same method. Most of those were relaxed by a learned potential and then loosely by DFT, which in a few left the potential's cell as it was.", "In our tests the cohesive energies of 22 transition metals missed by 0.4 eV per atom on average, and a compound carries its elements' errors in proportion.", "The states at the Fermi level are averaged over about 0.1 eV.", "A label such as Ti1 counts that element's sites, in the structure's order.", "Our list of phases has no other structure of this formula, so none was compared.", "r²SCAN puts grey tin, the reference for Sn, about 0.1 eV per atom too far below white tin, the metal (against the real difference in Mehl et al., arXiv:2010.07168). So a metal's formation energy can be about 0.1 eV too high for each Sn atom, as our fit to measured intermetallics also finds, with a wide scatter. That changes its energy above the hull only where elemental Sn is a competing phase."], "structure": {"cell": {"a": 13.438, "b": 7.033, "c": 6.916}, "sites": [["Ti", "4a", 0, 0, 0], ["Ti", "16g", 0.1189, 0.1533, 0.3394], ["Sn", "8d", 0.2101, 0, 0], ["As", "8f", 0, 0.1422, 0.6405]], "relaxed_in": "r²SCAN", "before_relaxation": {"source": "a calculated one from the Alexandria database", "space_group": "Cmce", "cell": {"a": 13.517, "b": 7.046, "c": 6.916}, "sites": [["Ti", "4a", 0, 0, 0], ["Ti", "16g", 0.119, 0.1549, 0.3387], ["Sn", "8d", 0.2107, 0, 0], ["As", "8f", 0, 0.1411, 0.64]]}}, "values": {"formation_energy_eV_per_atom": -0.66, "energy_above_hull_meV_per_atom": 80, "cohesive_energy_eV_per_atom": 4.63, "band_gap_eV": 0.0, "states_at_fermi_level_per_eV_per_atom": 0.41, "unenhanced_sommerfeld_coefficient_mJ_per_K2_per_mol_of_atoms": 0.97, "density_g_per_cm3": 6.37, "volume_Å3_per_atom": 18.16, "magnetic_order": "none", "formation_energy_with_spin_orbit_eV_per_atom": -0.661, "band_gap_with_spin_orbit_eV": 0.0, "states_at_fermi_level_with_spin_orbit_per_eV_per_atom": 0.41, "dimensions_of_bonding": 3, "is_polar": false, "nearest_neighbours_Å": {"Ti–As": 2.55, "Ti–Sn": 2.77}, "neighbours": {"Ti1": "4 As (2 at 2.68 and 2 at 2.70 Å), 2 Sn at 2.82 Å and 8 Ti (4 at 3.04 and 4 at 3.12 Å)", "Ti2": "3 As (1 at 2.55, 1 at 2.62 and 1 at 2.63 Å), 3 Sn (1 at 2.77, 1 at 2.86 and 1 at 2.95 Å) and 4 Ti at 3.04 to 3.20 Å", "Sn": "7 Ti at 2.77 to 2.95 Å", "As": "8 Ti at 2.55 to 2.70 Å and 1 As at 2.79 Å"}, "shortest_distances_of_other_pairs_Å": {"Sn–Sn": 3.62}, "lowest_mixture_of_other_formulas": [{"formula": "Ti5Sn3As", "space_group": "P6_3/mcm", "share_of_atoms": 0.571, "formation_energy_eV_per_atom": -0.587, "structure_is_by_analogy": true}, {"formula": "Ti3As2", "space_group": "Pnma", "share_of_atoms": 0.397, "formation_energy_eV_per_atom": -1.021, "structure_is_by_analogy": true}, {"formula": "Sn", "share_of_atoms": 0.032}], "energy_above_that_mixture_meV_per_atom": 80}, "notes_on_the_results": {"notes": ["Through its 4 As, Ti1 shares edges with 8 Ti, and corners with 12 Ti (Ti–As–Ti 133 to 139°). Through its 3 As, Ti2 shares a face with 1 Ti, edges with 4 Ti, and corners with 10 Ti (Ti–As–Ti 92 to 143°). That count leaves out Sn.", "The formation energy is relative to ω-Ti (lower in r²SCAN than its usual form), grey Sn and black As (not its usual form).", "No lower state came from starting with parallel or opposed spins."]}, "run_times": {"relaxation_and_ground_state": ["The learned potential PET-MAD, first guess at the structure, which DFT may not use (18 atoms): 15 s on 4 vCPUs (AMD EPYC).", "r²SCAN single point, 2 runs (18 atoms): 28 s (36 k-points, spin-polarised) and 34 s (96 k-points, light settings) on 4 vCPUs (Intel Xeon).", "r²SCAN single point, 10 runs (18 atoms): from 7 s to 26 s (both of those: 96 k-points, spin-polarised, light settings) on 16 vCPUs, summing to 2.7 min.", "r²SCAN relaxation (18 atoms, 128 k-points, 6 steps): 15 s on 16 vCPUs (Intel Xeon).", "r²SCAN single point with band energies (18 atoms, 128 k-points, bands at 127 k-points): 39 s on 16 vCPUs (Intel Xeon).", "r²SCAN single point with density of states (18 atoms, 64 k-points, 512-point k-mesh for the density of states): 18 s on 16 vCPUs (Intel Xeon).", "r²SCAN+SOC single point with density of states (18 atoms, 64 k-points, 512-point k-mesh for the density of states): 53 s on 16 vCPUs (Intel Xeon).", "Together these used 81 vCPU-minutes."]}}